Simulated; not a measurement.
{"formula": "CmSI", "space_group": "R-3m", "property": "electric field gradients and quadrupole couplings", "method": {"name": "r²SCAN+rVV10", "program": "dft", "known_error": "In our tests on 74 crystals, none a known magnet or with a U, 83 quadrupole couplings lay typically 10% from the measured ones, but small ones can be far off, and in four salts with nearly degenerate d orbitals Fe's Mössbauer splittings were mostly 1.6 to 3 times too large."}, "notes": ["The gradients are for atoms at rest. Vzz is the tensor's principal value of largest size. A coupling is the size of eQVzz/h, for the isotope's tabulated quadrupole moment Q (Stone, IAEA, INDC(NDS)-0833, 2021).", "Spin–orbit coupling is left out, which can move the gradients at and beside Cm and I. In our tests it moved some heavy elements' by next to nothing, and Bi's in Bi₂Se₃ by over half.", "The gradients are those of the magnetic state, whose order, uneven filling of the orbitals or slight distortion can give a site a gradient or an asymmetry that the structure's symmetry forbids. Where it makes a site's atoms differ, the largest is given. An NQR line leaves out the hyperfine field of that order, which would split it.", "The remaining notes are on the crystal's structure and ground state.", "Nearly all the compounds of Cm from which the hull is built are copies of like elements' compounds, so a missing competing phase is likelier than usual.", "The gap in r²SCAN+rVV10 is typically 20 to 30% too narrow, by our tests.", "With spin–orbit coupling a gap in r²SCAN+rVV10 is usually too narrow, so it needn't be nearer the real one than the gap without.", "r²SCAN+rVV10 can choose the wrong magnetic order, or give one to a crystal that really has none."], "values": {"sites": {"Cm": {"Vzz_1e21_V_per_m2": null}, "S": {"Vzz_1e21_V_per_m2": -0.7, "asymmetry": 0.0, "isotope": "33S", "quadrupole_coupling_size_MHz": 1.17, "highest_NQR_line_MHz": 0.585}, "I": {"Vzz_1e21_V_per_m2": -2.45, "asymmetry": 0.11, "Vzz_axis": "along c", "isotope": "127I", "quadrupole_coupling_size_MHz": 40.8, "highest_NQR_line_MHz": 12.2}}}, "structure": {"cell": {"a": 4.546, "c": 32.693}, "sites": [["Cm", "6c", 0, 0, 0.1118], ["S", "6c", 0, 0, 0.1981], ["I", "6c", 0, 0, 0.3841]], "relaxed_in": "r²SCAN+rVV10", "starting_structure": "a guess, made by putting other elements into another crystal's structure, with its cell estimated from like compounds, by learned potentials and a fit to DFT's volumes"}, "ground_state": {"method": "r²SCAN+rVV10", "program": "dft", "energy_above_hull_meV_per_atom": 0, "magnetic_order": "antiferromagnetic"}, "notes_on_the_results": {"notes": ["In 10²¹ V/m², Vzz comes out as +10.8 (asymmetry 0.02) at Cm. That isn't given as a value, since the f shell may be partly filled, and this calculation can't be relied on for which of its orbitals are filled.", "By Löwdin's projections, I's p orbital along the axis of Vzz holds 1.77 electrons, and the two across it 1.76 each on average. These counts move charge from anions to cations, so they compare only between sites with like neighbours, and to about 0.03 electron. In our tests an imbalance of under 0.2 electron followed the gradient poorly."]}, "run_times": {"this_property": ["r²SCAN+rVV10 single point with electric field gradients (12 atoms, 128 k-points, spin-polarised): 56 s on 16 vCPUs (AMD EPYC).", "r²SCAN+rVV10 single point (12 atoms, 128 k-points, spin-polarised): 29 s on 16 vCPUs (AMD EPYC).", "Together these used 23 vCPU-minutes."]}}